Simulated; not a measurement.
{"formula": "Y2PtCu3Ga4", "space_group": "P-4m2", "property": "relaxed structure and formation energy", "method": {"name": "r²SCAN", "program": "dft", "known_error": "On alloys and other crystals with few anions or none in our tests, it missed measured formation enthalpies by 0.05 eV per atom and volumes by 1.5% on average. Its competing phases and elements may have used any of our builds. Put on one zero, their energies agreed within 0.13 meV per atom in nine of ten, but about one magnetic run in fifty ended in another state."}, "notes": ["A learned potential took the relaxation's first steps, and DFT finished it. No distortion of lower symmetry was looked for, except any that an order of spins or orbitals brings, so the crystal may be unstable against one.", "The values with spin–orbit coupling rest on a further run, with no atom moved. All the others leave it out.", "The hull is built from a list of measured and predicted phases of these elements, in the same method. Most of those were relaxed by a learned potential and then loosely by DFT, which in a few left the potential's cell as it was.", "In our tests the cohesive energies of 22 transition metals missed by 0.4 eV per atom on average, and a compound carries its elements' errors in proportion.", "The states at the Fermi level are averaged over about 0.1 eV.", "A label such as Cu1 counts that element's sites, in the structure's order.", "The formation energy is relative to hcp Y (ferromagnetic in r²SCAN, unlike the real metal; the moments lower that metal by about 40 meV per Y atom), fcc Pt, fcc Cu and α-Ga.", "Our list of phases has no other structure of this formula, so none was compared."], "values": {"formation_energy_eV_per_atom": -0.622, "energy_above_hull_meV_per_atom": 35, "cohesive_energy_eV_per_atom": 4.32, "band_gap_eV": 0.0, "states_at_fermi_level_per_eV_per_atom": 0.46, "unenhanced_sommerfeld_coefficient_mJ_per_K2_per_mol_of_atoms": 1.07, "density_g_per_cm3": 8.17, "volume_Å3_per_atom": 17.13, "magnetic_order": "none", "formation_energy_with_spin_orbit_eV_per_atom": -0.618, "band_gap_with_spin_orbit_eV": 0.0, "states_at_fermi_level_with_spin_orbit_per_eV_per_atom": 0.45, "dimensions_of_bonding": 3, "is_polar": false, "nearest_neighbours_Å": {"Cu–Ga": 2.36, "Pt–Ga": 2.48, "Y–Cu": 3.13}, "neighbours": {"Y": "6 Cu (4 at 3.13 and 2 at 3.30 Å), 8 Ga (4 at 3.13 and 4 at 3.25 Å) and 2 Pt at 3.30 Å", "Pt": "4 Ga at 2.48 Å, 4 Cu at 2.90 Å and 4 Y at 3.30 Å [distorted cuboctahedron]", "Cu1": "4 Ga at 2.48 Å, 4 Pt at 2.90 Å and 4 Y at 3.30 Å [distorted cuboctahedron]", "Cu2": "5 Ga (1 at 2.36 and 4 at 2.45 Å) and 4 Y at 3.13 Å", "Ga1 and Ga2": "4 Cu at 2.45 Å, 4 Ga at 2.90 Å and 4 Y at 3.25 Å [distorted cuboctahedron]", "Ga3": "3 Cu (1 at 2.36 and 2 at 2.48 Å), 2 Pt at 2.48 Å and 4 Y at 3.13 Å"}, "shortest_distances_of_other_pairs_Å": {"Cu–Cu": 3.95}, "lowest_mixture_of_other_formulas": [{"formula": "YCu3Ga2", "space_group": "Cmmm", "share_of_atoms": 0.6, "formation_energy_eV_per_atom": -0.417, "structure_is_by_analogy": true}, {"formula": "YPtGa2", "space_group": "Cmcm", "share_of_atoms": 0.4, "formation_energy_eV_per_atom": -1.015, "structure_is_by_analogy": true}], "energy_above_that_mixture_meV_per_atom": 35}, "structure": {"cell": {"a": 4.098, "c": 10.199}, "sites": [["Y", "2g", 0, 0.5, 0.253], ["Pt", "1a", 0, 0, 0], ["Cu", "1b", 0.5, 0.5, 0], ["Cu", "2g", 0, 0.5, 0.6317], ["Ga", "1c", 0.5, 0.5, 0.5], ["Ga", "1d", 0, 0, 0.5], ["Ga", "2g", 0, 0.5, 0.8632]], "relaxed_in": "r²SCAN", "before_relaxation": {"source": "a calculated one from the Alexandria database", "space_group": "P-4m2", "cell": {"a": 4.137, "c": 10.297}, "sites": [["Y", "2g", 0, 0.5, 0.2518], ["Pt", "1a", 0, 0, 0], ["Cu", "1b", 0.5, 0.5, 0], ["Cu", "2g", 0, 0.5, 0.6327], ["Ga", "1c", 0.5, 0.5, 0.5], ["Ga", "1d", 0, 0, 0.5], ["Ga", "2g", 0, 0.5, 0.8629]]}}, "notes_on_the_results": {"notes": ["No lower state came from starting with parallel spins."]}, "run_times": {"relaxation_and_ground_state": ["The learned potential PET-MAD, first guess at the structure, which DFT may not use (10 atoms): 9 s on 4 vCPUs (AMD EPYC).", "r²SCAN single point, 5 runs (10 atoms): from 11 s (196 k-points, light settings) to 27 s (576 k-points) on 4 vCPUs (AMD EPYC), summing to 99 s.", "r²SCAN relaxation, 2 runs (10 atoms): 16 s (256 k-points, 6 steps) and 18 s (576 k-points, 5 steps) on 16 vCPUs (AMD EPYC).", "r²SCAN single point with band energies (10 atoms, 256 k-points, bands at 148 k-points): 15 s on 16 vCPUs (AMD EPYC).", "r²SCAN single point with density of states (10 atoms, 147 k-points, 1,176-point k-mesh for the density of states): 28 s on 4 vCPUs (AMD EPYC).", "r²SCAN+SOC single point with density of states (10 atoms, 147 k-points, 1,176-point k-mesh for the density of states): 33 s on 16 vCPUs (AMD EPYC).", "Together these used 31 vCPU-minutes."]}}